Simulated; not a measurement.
{"formula": "Pb2ZnO2Cl2", "space_group": "C2/m", "property": "effective masses", "method": {"name": "r²SCAN+rVV10 without spin–orbit coupling or phonons, as the bare bands' conductivity masses, averaged over each edge's carriers at 300 K", "program": "The DFT code and BoltzTraP2 26.3.1", "known_error": "Without spin–orbit coupling, masses in compounds of Tl, Pb, Bi, Po or At can be far off, and in our tests on two lead chalcogenides were about four times the measured ones or more."}, "notes": ["The layers lie in the ab plane.", "A carrier's mass is the harmonic mean over directions.", "The distance to the next band is the least at one k-point, among the states within 0.1 eV of the edge.", "Spin–orbit coupling on its heavy atoms can change the masses markedly.", "Coordinates of k are in the reciprocal axes of the conventional cell.", "The remaining notes are on the crystal's structure and ground state.", "The gap in r²SCAN+rVV10 is typically 20 to 30% too narrow, by our tests.", "With spin–orbit coupling a gap in r²SCAN+rVV10 is usually too narrow, so it needn't be nearer the real one than the gap without."], "values": {"electron_mass_mₑ": 0.48, "electron_masses_by_direction_mₑ": {"at 4° from a": 0.32, "along b": 0.47, "at 4° from the normal to the ab plane": 0.97}, "electron_mass_within_layers_mₑ": 0.38, "electron_density_of_states_mass_mₑ": 0.8, "effective_density_of_conduction_states_at_300_K_per_cm3": 1.8e+19, "conduction_bottom_at": "near k = (1.07, 0, −0.34)", "distance_to_the_next_conduction_band_eV": 0.54, "hole_mass_mₑ": 1.2, "hole_masses_by_direction_mₑ": {"along b": 0.84, "at 15° from the normal to the bc plane": 1.2, "at 15° from c": 1.9}, "hole_mass_within_layers_mₑ": 1.0, "hole_density_of_states_mass_mₑ": 1.2, "effective_density_of_valence_states_at_300_K_per_cm3": 3.2e+19, "valence_top_at": "zone-boundary point k = (1, 0, 0)", "distance_to_the_next_valence_band_eV": 0.63}, "structure": {"cell": {"a": 11.461, "b": 3.786, "c": 7.493, "beta": 121.8}, "sites": [["Pb", "4i", 0.1871, 0, 0.7551], ["Zn", "2a", 0, 0, 0], ["O", "4i", 0.1821, 0, 0.063], ["Cl", "4i", 0.4378, 0, 0.7089]], "relaxed_in": "r²SCAN+rVV10", "starting_structure": "a calculated one, made by putting other elements into a structure from the Materials Project or the Crystallography Open Database and relaxing it with the learned potential PET-OMat"}, "ground_state": {"method": "r²SCAN+rVV10", "program": "dft", "energy_above_hull_meV_per_atom": 6, "magnetic_order": "none"}, "run_times": {"this_property": ["r²SCAN+rVV10 single point with band energies, 2 runs (7 atoms, 60 k-points): 11 s (bands at 119 k-points) and 12 s (bands at 1 k-point) on 4 vCPUs.", "r²SCAN+rVV10 single point with band energies, 4 runs (7 atoms, 60 k-points): from 5 s (bands at 259 k-points) to 8 s (bands at 320 k-points) on 16 vCPUs (AMD EPYC), summing to 26 s.", "BoltzTraP2, band interpolation and Boltzmann transport (7 atoms, 2 bands, 593 irreducible k-points): 7 s on 4 vCPUs (Intel Xeon).", "Together these used 8.9 vCPU-minutes."]}}